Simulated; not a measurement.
{"formula": "Ag2Zn(CO3)2", "space_group": "R-3", "property": "Bader charges", "method": {"name": "r²SCAN, with Bader's analysis of the density", "program": "our DFT code", "known_error": "In our tests on over 100 crystals, our DFT code's and VASP's mean charges of an element differed by 0.01 e in the median, and by about 0.3 e at most, in perchlorates, where our DFT code's match a calculation with all the electrons."}, "notes": ["A Bader charge is not an oxidation state: in a salt it's usually smaller, and in an alloy it also counts how the atoms share the space.", "Our own script averages the atoms' charges, and gives any maximum of the density on a bond between two like atoms of a non-metal or metalloid to those atoms.", "The remaining notes are on the crystal's structure and ground state.", "r²SCAN puts Cu's and Ag's filled d levels too high, so such a compound's gap is typically 0.8 to 1.5 eV too narrow, and can close."], "values": {"mean_charges_e": {"Ag": 0.71, "Zn": 1.48, "C": 2.36, "O": -1.27}, "mean_basin_volumes_Å3": {"Ag": 17.0, "Zn": 8.6, "C": 3.1, "O": 12.2}}, "structure": {"cell": {"a": 4.954, "c": 17.21}, "sites": [["Ag", "6c", 0, 0, 0.1937], ["Zn", "3a", 0, 0, 0], ["C", "6c", 0, 0, 0.4036], ["O", "18f", 0.0585, 0.2842, 0.5949]], "relaxed_in": "r²SCAN", "starting_structure": "a calculated one, made by putting other elements into a structure from the Materials Project or the Crystallography Open Database and relaxing it with the learned potential PET-OMat"}, "ground_state": {"method": "r²SCAN", "program": "our DFT code", "energy_above_hull_meV_per_atom": 35, "magnetic_order": "none"}, "run_times": {"this_property": ["Our DFT code, r²SCAN single point with Bader charges (11 atoms, 320 k-points): 12 s on 4 vCPUs (AMD EPYC)."]}}